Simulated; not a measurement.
{"formula": "LaIrSn5", "space_group": "P4/mmm", "property": "electric field gradients and quadrupole couplings", "method": {"name": "r²SCAN", "program": "dft", "known_error": "These runs use's own PAW data, which differ from the ground state's."}, "notes": ["The gradients are for atoms at rest. Vzz is the tensor's principal value of largest size. A coupling is the size of eQVzz/h, for the isotope's tabulated quadrupole moment Q (Stone, IAEA, INDC(NDS)-0833, 2021). A site's number counts its element's sites in the structure's order.", "Spin–orbit coupling is left out, which can move the gradients at and beside Ir and Sn. In our tests it moved some heavy elements' by next to nothing, and Bi's in Bi₂Se₃ by over half.", "The remaining notes are on the crystal's structure and ground state.", "r²SCAN puts grey tin, the reference for Sn, about 0.1 eV per atom too far below white tin, the metal (against the real difference in Mehl et al., arXiv:2010.07168). So a metal's formation energy can be about 0.1 eV too high for each Sn atom, as our fit to measured intermetallics also finds, with a wide scatter. That changes its energy above the hull only where elemental Sn is a competing phase."], "caution": "Some of these results are doubtful; see the notes after them.", "structure": {"cell": {"a": 4.709, "c": 7.843}, "sites": [["La", "1a", 0, 0, 0], ["Ir", "1b", 0, 0, 0.5], ["Sn", "1c", 0.5, 0.5, 0], ["Sn", "4i", 0, 0.5, 0.3074]], "relaxed_in": "r²SCAN", "starting_structure": "a calculated one from the Alexandria database"}, "values": {"sites": {"La": {"Vzz_1e21_V_per_m2": 4.54, "asymmetry": 0.0, "isotope": "139La", "quadrupole_coupling_size_MHz": 22.6, "highest_NQR_line_MHz": 4.85}, "Ir": {"Vzz_1e21_V_per_m2": 3.7, "asymmetry": 0.0, "Vzz_axis": "along c", "isotope": "191Ir", "quadrupole_coupling_size_MHz": 72.9, "highest_NQR_line_MHz": 36.5}, "Sn1": {"Vzz_1e21_V_per_m2": 20.9, "asymmetry": 0.0}, "Sn2": {"Vzz_1e21_V_per_m2": 17.4, "asymmetry": 0.08}}}, "ground_state": {"method": "r²SCAN", "program": "dft", "energy_above_hull_meV_per_atom": 112, "magnetic_order": "none"}, "notes_on_the_results": {"notes": ["By Löwdin's projections in the DFT code, Ir's d orbitals hold 8.21 electrons, and dxy + dx²−y² − (dxz + dyz)/2 − dz² is −0.04, with z along the axis of Vzz. These counts move charge from anions to cations, so they compare only between sites with like neighbours, and to about 0.03 electron. A positive imbalance makes Vzz more positive, but uneven p orbitals, which aren't counted, often outweigh it.", "The gradient at Ir is less sure than the known error says.", "At La, Sn1 and Sn2, a coarser mesh of k-points may change the gradient by up to a quarter, or by 0.04 × 10²¹ V/m² where it is small."]}, "run_times": {"this_property": ["r²SCAN single point with electric field gradients (7 atoms, 2,268 k-points): 74 s on 4 vCPUs (Intel Xeon).", "r²SCAN single point with electric field gradients on a coarser k-mesh as a check (7 atoms, 1,152 k-points): 93 s on 4 vCPUs (Intel Xeon).", "r²SCAN single point (7 atoms, 512 k-points): 29 s on 4 vCPUs (Intel Xeon).", "Together these used 13 vCPU-minutes."]}}